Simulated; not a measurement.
{"formula": "Ga2MoO6", "space_group": "P4_2/mnm", "property": "Seebeck coefficient against doping and temperature", "of": {"carriers": "holes"}, "method": {"name": "Boltzmann equation at a constant relaxation time, on r²SCAN's bands with spin–orbit coupling", "program": "The DFT code and BoltzTraP2 26.3.1", "known_error": "In our only tests with gaps over 1 eV in r²SCAN, on three oxides and TiCoSb, whose gaps reach 2.2 eV, it fell short of all 14 measured coefficients, typically by a third. Our checks add no k-points between the lines that a note describes, so a value can occasionally be off by several times what they show, above all where many bands cross near an edge, as in a supercell."}, "notes": ["Each mass is that of one parabolic band with as many holes and the same conductivity or Seebeck coefficient. Those are of the holes alone, and count the undoped crystal's own among them.", "The values without an axis are for grains of all orientations side by side.", "While one sign of carrier conducts, the coefficient depends on how the relaxation time changes with energy, and not on its length. The second set of values has scattering in proportion to the density of states, which in doped crystals missed measurements by more, nearly always falling short, and sometimes had the wrong sign.", "Doping only moves the Fermi level in the static crystal's bands, which is crude at 10²¹ per cm³. Phonon drag and polarons are left out, and whether the crystal can be so doped or so heated isn't calculated."], "caution": "Some of these results are doubtful; see the notes after them.", "structure": {"cell": {"a": 4.58, "c": 8.853}, "sites": [["Ga", "4e", 0, 0, 0.3364], ["Mo", "2a", 0, 0, 0], ["O", "4f", 0.2986, 0.2986, 0], ["O", "8j", 0.3041, 0.3041, 0.3393]], "relaxed_in": "r²SCAN", "starting_structure": "a calculated one from the Alexandria database"}, "values": {"net_doping_per_cm3": [1e+18, 1e+19, 1e+20, 1e+21], "seebeck_coefficient_microvolt_per_K": {"300 K": [566, 368, 181, 50], "600 K": [656, 458, 264, 102], "900 K": [454, 512, 320, 147]}, "seebeck_coefficient_with_scattering_by_density_of_states_microvolt_per_K": {"300 K": [518, 322, 139, 18], "600 K": [602, 404, 211, 50], "900 K": [132, 444, 258, 83]}, "seebeck_coefficient_by_axis_microvolt_per_K": {"a": {"300 K": [566, 368, 181, 54], "600 K": [658, 460, 266, 104], "900 K": [576, 516, 322, 147]}, "c": {"300 K": [565, 368, 181, null], "600 K": [652, 454, 259, 95], "900 K": [188, 503, 316, 146]}}, "conductivity_over_relaxation_time_1e18_per_ohm_m_s": {"300 K": [0.016, 0.16, 1.5, 13], "600 K": [0.015, 0.14, 1.4, 12], "900 K": [0.017, 0.13, 1.3, 11]}, "conductivity_over_relaxation_time_by_axis_1e18_per_ohm_m_s": {"a": {"300 K": [0.017, 0.17, 1.7, 15], "600 K": [0.016, 0.16, 1.6, 14], "900 K": [0.018, 0.15, 1.5, 13]}, "c": {"300 K": [0.012, 0.12, 1.2, 10], "600 K": [0.011, 0.11, 1.1, 8.9], "900 K": [0.016, 0.099, 0.97, 8.3]}}, "undoped_seebeck_coefficient_microvolt_per_K": {"600 K": -386, "900 K": -274}, "undoped_seebeck_coefficient_with_scattering_by_density_of_states_microvolt_per_K": {"600 K": -700, "900 K": -484}, "undoped_seebeck_coefficient_by_axis_microvolt_per_K": {"a": {"600 K": null, "900 K": null}, "c": {"600 K": -704, "900 K": -514}}, "undoped_conductivity_over_relaxation_time_1e18_per_ohm_m_s": {"600 K": 0.0003, "900 K": 0.014}, "undoped_conductivity_over_relaxation_time_by_axis_1e18_per_ohm_m_s": {"a": {"600 K": 0.00022, "900 K": 0.0099}, "c": {"600 K": 0.00047, "900 K": 0.022}}, "undoped_carriers_of_each_sign_per_cm3": {"600 K": 6100000000000000.0, "900 K": 3.1e+17}, "fermi_level_below_the_valence_band_top_eV": {"300 K": [-0.11, -0.04, 0.03, 0.19], "600 K": [-0.27, -0.15, -0.02, 0.17], "900 K": [-0.45, -0.28, -0.09, 0.14]}, "conductivity_mass_in_electron_masses": {"300 K": [1.8, 1.8, 1.8, 2.1], "600 K": [1.9, 1.9, 2.0, 2.3], "900 K": [2.1, 2.2, 2.2, 2.5]}, "seebeck_mass_in_electron_masses": {"300 K": [1.8, 1.8, 1.8, 1.7], "600 K": [1.8, 1.8, 1.8, 1.8], "900 K": [1.8, 1.8, 1.9, 2.0]}, "highest_power_factor_over_relaxation_time_1e10_W_per_m_K2_s": {"300 K": 5.4, "600 K": 14, "900 K": 25}, "doping_at_that_power_factor_per_cm3": {"300 K": 2e+20, "600 K": 5e+20, "900 K": 1e+21}, "seebeck_coefficient_at_that_power_factor_microvolt_per_K": {"300 K": 138, "600 K": 145, "900 K": 147}, "gap_of_these_bands_eV": 1.01}, "ground_state": {"method": "r²SCAN", "program": "dft", "energy_above_hull_meV_per_atom": 72, "magnetic_order": "none"}, "notes_on_the_results": {"notes": ["The undoped crystal's own electrons and holes change the coefficient by 10 μV/K or more up to 10¹⁸ per cm³ at 900 K, and the second set's often at heavier doping and lower temperature too. Those values hang on the gap, and on giving electrons and holes the same relaxation time. r²SCAN usually makes a gap too narrow. HSE06 gives these bands a gap of 2.00 eV.", "The bands have a gap of 1.01 eV, against a gap of 1.01 eV without spin–orbit coupling.", "Within 0.3 eV of their top, the valence bands have maxima at Γ (one valley).", "The sums count the calculated bands' states within 1.2 eV of the band edges, with BoltzTraP2's limit on the Fermi function's argument (fd._FD_XMAX) set to 60. For the second set, our script finds the mean squared velocity at each energy in bins of 0.005 meV, on up to eight randomly shifted k-meshes.", "BoltzTraP2 interpolated the bands from 258 k-points that symmetry leaves distinct, and misses further points near the edges by about 1 meV. The crystal's lattice planes lie up to 8.9 Å apart, so each k-point near a band edge was put on a line of 12 across the zone, at right angles to those planes. As a check, the sums were repeated with lines of half as many, and with a Fourier series that is smoother from one line to the next, each time with other random shifts. That changes the given tables of Seebeck coefficients and conductivities by 5% or less, with a coefficient's size taken as at least 86 μV/K and at most 500. Any that it changes by over 5%, or doesn't give, is null, as is an axis's coefficient wherever its conductivity is. So is any mass or power factor that rests on one, or itself changes by over 10%, or whose best doping isn't settled.", "The undoped values hang on the gap, and the coefficient above all on the assumption that electrons and holes have the same relaxation time. At 600 K they hold only for a perfect crystal, since a real one's defects can outnumber so few carriers. At 300 K so few carriers cross the gap that they aren't given.", "The highest power factor is sought among the dopings of 10¹⁷ to 10²¹ per cm³ that give the coefficient the carriers' own sign, and leave the Fermi level within 0.5 eV of the gap. At 900 K it is still rising at one of those limits.", "The remaining notes are on the crystal's structure and ground state.", "At its size, the gap in r²SCAN is typically 20 to 40% too narrow, by our tests, and can be under half the real one."]}, "run_times": {"this_property": ["r²SCAN+SOC single point with band energies, 3 runs (18 atoms, 75 k-points): from 12 s (bands at 30 k-points) to 18 s (bands at 55 k-points) on 16 vCPUs (AMD EPYC), summing to 46 s.", "r²SCAN+SOC single point with band energies (18 atoms, 75 k-points, bands at 168 k-points): 5.4 min on 16 vCPUs (Intel Xeon).", "BoltzTraP2, band interpolation and Boltzmann transport, 3 runs (18 atoms, 13 bands): from 12 s (258 irreducible k-points) to 19 s (190 irreducible k-points) on 4 vCPUs (AMD EPYC), summing to 49 s.", "BoltzTraP2, band interpolation and search for valleys (18 atoms, 13 bands, 96 irreducible k-points): 2 s on 4 vCPUs (AMD EPYC).", "Together these used 1.7 vCPU-hours."]}}